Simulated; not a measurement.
{"defect": "interstitial O", "place": "1.4 Å from the electrode's outer plane at interface 2", "stack": "amorphous Al₂O₃ between Ru(0001) electrodes", "series": ["Interstitial O, in a stack of amorphous Al₂O₃ between Ru(0001) electrodes, by its depth", "Interstitial O at the interface, for amorphous Al₂O₃ between electrodes, by the electrode", "Interstitials at interface 2, in a stack of amorphous Al₂O₃ between Ru(0001) electrodes, by the element"], "model": "The clean cell has 215 atoms and an area of 95 Å², with sides of 9.8 and 9.8 Å. It repeats the electrode and the oxide with no vacuum, so it's a shorted capacitor with two interfaces, whose outer planes of metal are 18.9 Å apart. The electrode is 5 atomic planes of hcp Ru(0001). It has r²SCAN's lattice. The oxide has its exact formula, with no further oxygen for the electrode. So thin a glass lies partly in layers along the electrodes. The learned potential PET-MAD melted the oxide and cooled it over 19 ps to its bulk's density, with springs that kept the electrode whole and the layers from mixing. r²SCAN took the lowest of 3 such stacks, tried 14 local disturbances on it (none of the last round lowered it by over 0.06 eV), and relaxed its atoms and period. It is one model, and a real interface has many structures. A barrier comes from a straight line through the oxide's inner potentials, extended towards the metal, though in a glass they can bend. ", "method": "Plane-wave PAW DFT, with waves that fade out about a cutoff of 510 eV and end at 561, a shifted 2×2×1 k-mesh and 0.2 eV of Gaussian smearing, extrapolated to none. The meta-GGA r²SCAN relaxed all the atoms. The screened hybrid HSE06, the meta-GGA LAK and the GGA PBEsol are single points on its structures. Each functional's last run had a search for lower electronic states, and a free spin unless a note says otherwise. A hybrid gives the oxide the widest gap of these, and is the least suited to the metal. The learned potential PET-MAD tried it in 14 voids of this region, and relaxed 30 more starts around the best. r²SCAN relaxed 4 of the resulting forms. Before r²SCAN's lowest form was chosen, another learned potential relaxed 64 distortions of the best so far, and r²SCAN relaxed 2 of the new forms that it gave. The lattice is the clean stack's. Every formation energy includes r²SCAN's step to a 4×4×1 mesh, which is −0.01 eV. The oxide's band edges are its bulk's in the same functional, lined up by the potential at its inner atoms. A glass's lie in the tails of its bands. The cell is neutral, so any charge on the defect comes from the electrodes, whose Fermi level sets it. Every value is for this cell's 10.5 × 10¹³ defects per cm², with no correction to a lone defect. Inside the oxide that density favours smaller charges, lowers a positive defect's levels and raises a negative one's. No value has vibrations or temperature.", "known_errors": "Against 10 measured barriers for electrons, in stacks with stoichiometric interfaces, HSE06 was 1.34 eV off on average (42% of their size), mostly too low. That failed our check, as it did no better between like cases than predicting no change. Against 8 measured barriers for electrons, in stacks with oxidised interfaces, HSE06 was 0.80 eV off on average (25% of their size), mostly too low. That failed our check, as it did no better between like cases than predicting no change. A defect's shift of the barrier had the measured sign in 9 of 9 cases in HSE06, as a median over sites, though 7 of those medians were under 0.1 eV. No formation energy or size of a shift was checked. Where this model's barriers differ from a real gate's, a defect inside the oxide can take another charge there, and its energy differs by about its charge times that. In r²SCAN, doubling the cell's area (at one k-point) lowered the formation energies of charged defects inside the oxide by 0.07 to 0.21 eV in HfO₂ (four cases, averaging 3.5% of their mean size) and by 0.4 to 0.5 eV in SiO₂ (three, 23%). It moved two in amorphous Al₂O₃ by −0.1 and +0.7 eV, the second of which had rebuilt the small cell's glass, and two at an interface by up to 0.06 eV. A harder search, from other random starts, agreed within 0.02 eV in 22 of 23 sampled cases, and lowered one O vacancy in a glass by 1.4 eV (23%). Both used only PET-MAD. Further starts from another learned potential lowered 5 of 50 cases by over 0.1 eV, by a median of 0.4 eV (19%) and up to 4.8, and the method says whether this case had those. No search annealed, so a lower form can still be missed, above all in a glass.", "notes": ["With a free spin HSE06 makes a false magnet of this electrode (0.30 μB on its average atom), so its values here have no spin."], "conventions": "A formation energy exchanges atoms with O₂ molecules. Edges and peaks count from the Fermi level, and the near atoms' places from the defect, with z rising through the oxide from interface 1 to 2. The barrier runs from the Fermi level to the oxide's conduction edge. The bands' shift fades towards a far electrode because the two are shorted. The barrier's shift follows that of the bands back to the nearer interface, and a positive one raises the electrode's effective work function. A peak is one in the density of Kohn–Sham states on the oxide's atoms near the defect, between −5 and +2.8 eV, and isn't a charge transition level. An orbital of both spins that lay wholly on those atoms would count as two states.", "formation_energy_eV": {"HSE06": -2.99, "LAK": -3.13, "r²SCAN": -3.15, "PBEsol": -2.99}, "shift_of_that_barrier_eV": {"HSE06": -0.05, "LAK": -0.05, "r²SCAN": -0.06, "PBEsol": -0.06}, "agreement_of_the_functionals": {"formation_energy": "the same sign in all, with a spread of 0.16 eV, or 5% of its mean size", "shift_of_the_barrier": "the same sign in all, with a spread of 0.01 eV"}, "relaxed_structure": {"r²SCAN": {"bonds_angstrom": {"O216": {"Al192": 1.72, "Ru11": 2.12, "Ru8": 2.17, "Ru12": 2.18}}, "largest_move_of_a_host_atom_angstrom": {"within 5 Å": 0.29, "beyond": 0.14}, "near_atoms_angstrom": {"O216": [0.0, 0.0, 0.0], "Al192": [-1.21, 0.37, -1.16], "Ru11": [-0.3, 1.42, 1.54], "Ru8": [1.52, -0.47, 1.48], "Ru12": [-1.07, -1.13, 1.52], "O151": [-1.08, -0.9, -2.4], "O123": [-0.65, 1.51, -2.45], "O205": [-2.87, 0.76, -0.73], "O213": [2.91, -0.96, -0.02], "Al169": [2.31, -1.85, -1.42], "O91": [1.17, -3.06, -0.92], "Ru15": [-2.99, 0.77, 1.43], "O102": [1.68, -0.99, -2.87], "Ru7": [2.27, 2.17, 1.51], "Ru9": [0.8, -3.16, 1.37], "O142": [2.15, 1.97, -2.29], "Ru28": [-1.49, 0.37, 3.55]}}}, "other_minima_without_the_electronic_search": {"r²SCAN": [{"eV_higher": 0.27, "bonded_to": "three Ru and one Al"}, {"eV_higher": 0.55, "bonded_to": "three Ru and one Al"}, {"eV_higher": 0.85, "bonded_to": "three Ru"}]}, "electrons": {"HSE06": {"oxide_edges_nearest_the_defect_in_the_clean_stack_eV": {"conduction": 2.0}, "those_edges_as_the_layer_of_defects_shifts_them_eV": {"valence": -3.45, "conduction": 1.99}, "peaks_that_it_adds_in_that_gap": "none found", "bader_electrons_gained_by_the_electrode": -1.05, "bader_charges": {"O216": -1.34, "Al192": 2.56, "Ru11": 0.15, "Ru8": 0.37, "Ru12": 0.12}, "their_changes_from_the_clean_stack": {"Al192": 0.31, "Ru11": 0.57, "Ru8": 0.19, "Ru12": 0.3}, "shift_of_the_oxide's_bands_eV_by_distance_from_that_interface": {"4 Å": -0.02, "7 Å": -0.06, "10 Å": -0.03, "12 Å": -0.03, "15 Å": -0.02}}, "LAK": {"those_edges_as_the_layer_of_defects_shifts_them_eV": {"valence": -2.87, "conduction": 1.62}, "peaks_that_it_adds_in_that_gap": "none found", "bader_electrons_gained_by_the_electrode": -1.07, "bader_charges": {"O216": -1.37, "Al192": 2.58, "Ru11": 0.15, "Ru8": 0.36, "Ru12": 0.13}, "their_changes_from_the_clean_stack": {"Al192": 0.32, "Ru11": 0.58, "Ru8": 0.17, "Ru12": 0.29}, "spin_on_the_near_atoms_muB": 0.0, "shift_of_the_oxide's_bands_eV_by_distance_from_that_interface": {"4 Å": -0.02, "7 Å": -0.06, "10 Å": -0.03, "12 Å": -0.03, "15 Å": -0.02}}, "r²SCAN": {"those_edges_as_the_layer_of_defects_shifts_them_eV": {"valence": -2.76, "conduction": 1.61}, "peaks_that_it_adds_in_that_gap": "none found", "bader_electrons_gained_by_the_electrode": -1.05, "bader_charges": {"O216": -1.34, "Al192": 2.57, "Ru11": 0.14, "Ru8": 0.37, "Ru12": 0.13}, "their_changes_from_the_clean_stack": {"Al192": 0.31, "Ru11": 0.57, "Ru8": 0.18, "Ru12": 0.31}, "spin_on_the_near_atoms_muB": 0.0, "shift_of_the_oxide's_bands_eV_by_distance_from_that_interface": {"4 Å": -0.02, "7 Å": -0.06, "10 Å": -0.03, "12 Å": -0.03, "15 Å": -0.02}}, "PBEsol": {"those_edges_as_the_layer_of_defects_shifts_them_eV": {"valence": -2.43, "conduction": 1.18}, "peaks_that_it_adds_in_that_gap": "none found", "bader_electrons_gained_by_the_electrode": -0.97, "bader_charges": {"O216": -1.28, "Al192": 2.52, "Ru11": 0.14, "Ru8": 0.35, "Ru12": 0.12}, "their_changes_from_the_clean_stack": {"Al192": 0.35, "Ru11": 0.51, "Ru8": 0.18, "Ru12": 0.29}, "spin_on_the_near_atoms_muB": 0.0, "shift_of_the_oxide's_bands_eV_by_distance_from_that_interface": {"4 Å": -0.02, "7 Å": -0.06, "10 Å": -0.04, "12 Å": -0.03, "15 Å": -0.02}}}, "run_times": ["survey of an interstitial's places with the learned potential PET-MAD (216 atoms): 125 s on 16 vCPUs (AMD EPYC).", "search of the defect's forms with the learned potential PET-MAD (216 atoms): 483 s on 16 vCPUs (AMD EPYC).", "relaxation with r²SCAN, 7 runs (215 to 216 atoms): 51 to 257 s each on 16 vCPUs (AMD EPYC, Intel Xeon).", "single point with r²SCAN, 4 runs (215 to 216 atoms): 232 to 1,033 s each on 16 vCPUs (AMD EPYC, Intel Xeon).", "relaxations with a learned potential, and not DFT (216 atoms): 9 s on one shared H100.", "single point with HSE06, 2 runs (215 to 216 atoms): 48 to 897 s each on one H200.", "single point with HSE06 (215 atoms): 46 s on one H100.", "single point with LAK, 2 runs (215 to 216 atoms): 1,353 to 1,542 s each on 16 vCPUs (AMD EPYC).", "single point with PBEsol, 2 runs (215 to 216 atoms): 260 to 660 s each on 16 vCPUs (AMD EPYC)."]}